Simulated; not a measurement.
{"formula": "Ba2YCu3O7", "space_group": "Pmmm", "property": "a first look at the phonon spectrum and its stability", "method": {"name": "harmonic phonons in a learned potential, starting from the crystal as relaxed in r²SCAN+U (U = 3 eV on Cu)", "program": "the learned potential PET-OMat", "settings": {"potential": "PET-OMat"}, "run_in": "PET-OMat", "by_quantity": ["standard entropy: PET-OMat, harmonic, on a structure that the potential relaxed and DFT didn't, at 298 K", "heat capacity: PET-OMat, harmonic, at constant volume, on a structure that the potential relaxed and DFT didn't, at 298 K", "highest phonon at Γ without LO–TO splitting: PET-OMat, harmonic, on a structure that the potential relaxed and DFT didn't"], "in_general": "The potential, and not DFT, relaxes the crystal. Force constants come from moving each atom in a supercell. A potential has no electric fields or spins, so the LO–TO splitting is missing. In PET-MAD, 14 of 217 non-magnetic crystals known at room temperature have imaginary modes, and nine in ten of the stable ones' entropies lie within 8% of measured ones (CRC Handbook; Robie and Hemingway, 1995). The potential gives the forces, and no DFT is run. Our own scripts relax the crystal, and find the force constants and frequencies at the calculated wavevectors. phonopy interpolates, and the scripts sum over its modes."}, "notes": ["Dispersion: every mode's frequency in cm⁻¹ along three lines from Γ, in the reciprocal axes of the conventional cell, up to the wave that doubles the primitive cell. A point with * is interpolated."], "structure": {"cell": {"a": 3.834, "b": 3.877, "c": 11.663}, "sites": [["Ba", "2q", 0, 0, 0.3157], ["Y", "1a", 0, 0, 0], ["Cu", "1h", 0.5, 0.5, 0.5], ["Cu", "2t", 0.5, 0.5, 0.144], ["O", "1d", 0.5, 0, 0.5], ["O", "2r", 0, 0.5, 0.1219], ["O", "2s", 0.5, 0, 0.1219], ["O", "2t", 0.5, 0.5, 0.3421]], "relaxed_in": "r²SCAN+U (U = 3 eV on Cu)", "starting_structure": "a measured one from the Crystallography Open Database"}, "values": {"has_no_imaginary_phonon_by_a_learned_potential": true, "lowest_optical_phonon_at_Γ_(negative_if_imaginary)_by_a_learned_potential_in_cm⁻¹": 57, "highest_phonon_at_Γ_without_the_LO_shift_by_a_learned_potential_in_cm⁻¹": 555, "lowest_phonon_among_the_waves_that_double_the_cell_(negative_if_imaginary)_by_a_learned_potential_in_cm⁻¹": 32, "most_imaginary_phonon_(negative_or_0_if_there_is_none)_by_a_learned_potential_in_cm⁻¹": 0, "top_of_the_phonon_spectrum_by_a_learned_potential_in_cm⁻¹": 555, "mean_phonon_frequency_by_a_learned_potential_in_cm⁻¹": 250, "ratio_of_the_lowest_phonon_gap's_upper_edge_to_its_lower_(1_if_there_is_no_gap)_by_a_learned_potential": 1, "zero-point_energy_by_a_learned_potential_in_meV_per_atom": 46.5, "vibrational_entropy_at_298_K_by_a_learned_potential_in_J/(K·mol_of_atoms)": 26.3, "harmonic_heat_capacity_at_298_K_by_a_learned_potential_in_J/(K·mol_of_atoms)": 21.6}, "notes_on_the_results": {"notes": ["Harmonic phonons in the learned potential PET-OMat, which learned PBE, from moving each atom in a supercell at least 10 Å across. The potential itself relaxed the crystal, to 13.69 Å³ per atom, and every value here is for that structure, which DFT didn't relax. PET-OMat takes no spins as input, and learned mostly from parallel ones.", "Stability: no mode is imaginary at the wavevectors that were calculated, and the interpolation finds none between them, though it can miss a weak instability to a uniform strain.", "At Γ the optical modes are at 57, 70, 72, 72, 91, 94, 105, 126, 127, 131, 132, 133, 146, 161, 167, 177, 192, 208, 218, 254, 284, 304, 310, 319, 323, 328, 333, 355, 384, 448, 450, 496, 503, 526, 547 and 555 cm⁻¹. No mode elsewhere is higher.", "On the zone's boundary, where a wave doubles the cell, the lowest mode at each point is 32 cm⁻¹ at q = (0, 0, 1/2), 75 cm⁻¹ at q = (1/2, 0, 1/2), 75 cm⁻¹ at q = (0, 1/2, 0), 75 cm⁻¹ at q = (0, 1/2, 1/2), 76 cm⁻¹ at q = (1/2, 1/2, 0), 80 cm⁻¹ at q = (1/2, 0, 0) and 81 cm⁻¹ at q = (1/2, 1/2, 1/2). The softest has 34% of its kinetic energy on Ba, 27% on Cu, 21% on Y and 18% on O, and moves the atoms mostly along a. Here q is in the reciprocal axes of the conventional cell.", "The spectrum has no gap wider than 6 cm⁻¹.", "The mean frequency is 250 cm⁻¹. By element it is 101 for Ba, 153 for Y, 204 for Cu and 326 for O. At 298 K the root-mean-square displacement along one axis, averaged over all directions, is 0.086 Å for Ba, 0.075 Å for Y, 0.081 Å for Cu and 0.100 Å for O.", "The zero-point energy is 46.5 meV per atom, and the vibrational free energy, with it, is 7 meV per atom at 298 K, −103 at 600 K and −306 at 1000 K. At 298 K the entropy is 26.3 and the heat capacity at constant volume 21.6 J/(K·mol of atoms), which is 87% of 3R. These leave out anharmonicity, thermal expansion and any part of the electrons or spins.", "Along (ζ, 0, 0), ζ = 0: 0 (×3), 57, 70, 72, 72, 91, 94, 105, 126, 127, 131, 132, 133, 146, 161, 167, 177, 192, 208, 218, 254, 284, 304, 310, 319, 323, 328, 333, 355, 384, 448, 450, 496, 503, 526, 547, 555; ζ = 1/4*: 34, 51, 69, 79, 81, 99, 104, 109, 114, 118, 132, 136, 144, 144, 146, 160, 163, 198, 205, 205, 211, 260, 295, 299, 302, 304, 322, 329, 333, 353, 355, 396, 408, 441, 475, 485, 494, 506, 521; ζ = 1/2: 80, 82, 85, 88, 89, 94, 105, 119, 125, 133, 134, 147, 149, 160, 178, 184, 197, 203, 204, 254, 263, 270, 291, 314, 316, 322, 323, 329, 343, 357, 369, 422, 430, 450, 451, 466, 473, 486, 514.", "Along (0, ζ, 0), ζ = 0: as above; ζ = 1/4*: 56, 61, 74, 77, 82, 100, 102, 107, 111, 118, 141, 144, 146, 151 (×2), 171, 185, 192, 196, 205, 212, 228, 270, 272, 313, 318, 322, 328, 347, 360 (×2), 386, 414, 449, 458, 483, 518, 539, 549; ζ = 1/2: 75, 78, 81, 91, 92, 99, 113, 114, 124, 133, 141, 151, 156, 176, 181, 184, 186, 226, 235, 236, 248, 249, 254, 287, 305, 314, 316, 336, 338, 387, 391, 391, 398, 400, 408, 501, 510, 532, 543.", "Along (0, 0, ζ), ζ = 0: as above; ζ = 1/4*: 17, 19, 31, 49, 56, 76, 82, 82, 91, 111, 123, 125, 127, 133, 142, 146, 161, 167, 177, 193, 208, 220, 254, 284, 302, 310, 319, 323, 327, 333, 355, 387, 446, 450, 496, 503, 526, 547, 555; ζ = 1/2: 32, 36, 37, 41, 57, 61, 79, 86, 91, 117, 118, 124, 127, 133, 146, 148, 161, 167, 177, 193, 208, 222, 254, 284, 299, 310, 320, 323, 327, 333, 355, 391, 444, 450, 496, 503, 526, 547, 555."]}, "run_times": {"this_calculation": ["The learned potential PET-OMat, relaxation, and finite-displacement phonons in a supercell (208 atoms, 78 displacements): 66 s on 4 vCPUs (AMD EPYC).", "phonopy, phonon spectrum and thermal properties from given force constants (13 atoms): 2 s on 4 vCPUs (AMD EPYC).", "phonopy, phonon dispersion from given force constants (13 atoms): 2 s on 4 vCPUs (AMD EPYC).", "Together these used 4.7 vCPU-minutes."]}}